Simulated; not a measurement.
{"formula": "Sr3Ag3In", "space_group": "C2/m", "property": "plasma frequency and Fermi velocity", "method": {"name": "r²SCAN", "program": "The DFT code and BoltzTraP2 26.3.1", "known_error": "In our tests on 28 metals, its plasma frequencies missed the measured ones by 13% in the median and were mostly too high, most of all in the magnets Fe and FeSn, at 1.7 and 2.6 times the measured."}, "notes": ["BoltzTraP2 interpolated the bands from 2881 irreducible k-points. The sums over the Fermi surface are at 300 K, without spin–orbit coupling. The plasma frequency is Drude's, unscreened. All electrons are taken to have one mean free path λ, which isn't calculated. Correlations that make electrons heavier are left out."], "values": {"plasma_frequency_eV": 2.91, "rms_fermi_velocity_1e5_m_per_s": 4.02, "resistivity_times_mean_free_path_1e-16_ohm_m2": 25.6, "lowest_plasma_frequency_eV": 2.01, "highest_plasma_frequency_eV": 3.58, "resistivity_times_mean_free_path_along_best_axis_1e-16_ohm_m2": 17.4, "resistivity_times_mean_free_path_along_worst_axis_1e-16_ohm_m2": 48.4}, "structure": {"cell": {"a": 12.192, "b": 4.644, "c": 15.931, "beta": 109.84}, "sites": [["Sr", "4i", 0.0246, 0, 0.3831], ["Sr", "4i", 0.1056, 0, 0.9229], ["Sr", "4i", 0.2432, 0, 0.2326], ["Ag", "4i", 0.3747, 0, 0.4605], ["Ag", "4i", 0.3983, 0, 0.9221], ["Ag", "4i", 0.462, 0, 0.7661], ["In", "4i", 0.2576, 0, 0.5952]], "relaxed_in": "r²SCAN", "starting_structure": "a calculated one from the Alexandria database"}, "ground_state": {"method": "r²SCAN", "program": "dft", "energy_above_hull_meV_per_atom": 37, "magnetic_order": "none"}, "notes_on_the_results": {"notes": ["The plasma frequency is 3.58 eV along b, 2.92 at 11° from the normal to the ab plane and 2.01 at 11° from a, with a root mean square of 2.91. On their own k-mesh, these sums have 0.61 states per eV and atom at the Fermi level.", "The resistivity times λ is 17.4 × 10⁻¹⁶ Ω m² along b, 25.8 at 12° from the normal to the ab plane and 48.4 at 12° from a, with a harmonic mean of 25.6."]}, "run_times": {"this_property": ["r²SCAN single point with band energies, 13 runs (14 atoms, 120 k-points): from 21 s (bands at 58 k-points) to 68 s (bands at 320 k-points) on 16 vCPUs (AMD EPYC), summing to 11 min.", "BoltzTraP2, band interpolation and Boltzmann transport, 5 runs (14 atoms): from 4 s (9 bands, 58 irreducible k-points) to 34 s (10 bands, 2,881 irreducible k-points) on 4 vCPUs (AMD EPYC), summing to 55 s.", "Together these used 3.1 vCPU-hours."]}}